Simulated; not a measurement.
{"formula": "CsCrF6", "space_group": "R-3m", "property": "orbital make-up of the electronic states", "method": {"name": "r²SCAN+U (U = 1 eV on Cr), with Löwdin's projections of the states", "program": "our DFT code", "known_error": "In our tests on eleven compounds of Cr to Ni, VASP's U, which acts on other orbitals than our DFT code's, gave the d states 1 to 9 points more of the valence edge, in one made the lowest empty state another band's, and moved the d states' centre up by up to 0.4 eV and the anion's p down by up to 0.6 in the five where those were compared, while another choice of orbitals often changes a share by 10 to 60% of itself."}, "notes": ["Our DFT code projects the states on free atoms' orbitals, made orthogonal by Löwdin's method, and our own script averages over energy, so counts and shares are approximate.", "A shell's centre is the mean energy of the middle 80% of its filled states, over all its element's atoms, and its marks are the means around their 10% and 90% points. Its count includes its share of the bonds, so a formally empty shell has one too.", "What a shell has below the lowest energy that is counted, as in the 2s bands of N, O and F, is left out, so its count can be short.", "Energies are from the valence-band top, and states are counted down to −12 eV, or −17 for Cs 5p. A shell may have gaps between its marks, so its centre is a mean and needn't be a level. Weight in a distant band can pull a mark far out, and the centre too.", "The U lowers the filled states of the shell that it acts on and raises the empty ones, so these figures depend on its size.", "The shares of the highest filled and the lowest empty state are means over any states that are degenerate with them. Those within 0.3 eV can differ, since a flatter band nearby can outweigh that state.", "The rest of the states lies in shells that aren't named, such as most elements' outer s, or in no orbital, as between the atoms. Most metals' empty p shells aren't projected on, so their neighbours' counts and shares take in part of that weight.", "The empty d shell of Cs isn't projected on, so the other atoms' shares take in part of that weight.", "These states are calculated without spin–orbit coupling, which would split Cs 5p.", "The remaining notes are on the crystal's structure and ground state.", "In our tests on five chlorides and bromides, the gap in r²SCAN with a U was up to 1.5 eV too narrow. We have tested no fluoride, whose gap may be several eV too narrow.", "r²SCAN+U can choose the wrong magnetic order, or give one to a crystal that really has none."], "caution": "The crystal's structure or ground state is in some doubt; see the notes after the results.", "values": {"filled_shells": {"Cs 5p": {"electrons_per_atom": 6.0, "centre_eV": -4.55, "lower_mark_eV": -5.3, "upper_mark_eV": -3.2}, "Cr 3d": {"electrons_per_atom": 3.6, "centre_eV": -4.44, "lower_mark_eV": -5.4, "upper_mark_eV": -1.0}, "F 2p": {"electrons_per_atom": 5.5, "centre_eV": -2.82, "lower_mark_eV": -4.9, "upper_mark_eV": -1.5}}, "shares_within_0.3_eV_of_the_valence_band_top_percent": {"Cr 3d": 48, "F 2p": 47, "the rest": 5}, "shares_within_0.3_eV_of_the_conduction_band_bottom_percent": {"Cr 3d": 60, "F 2p": 35, "the rest": 5}, "shares_of_the_highest_filled_state_percent": {"F 2p": 48, "Cr 3d": 47, "the rest": 4}, "shares_of_the_lowest_empty_state_percent": {"Cr 3d": 60, "F 2p": 34, "the rest": 6}, "other_spins_edge_below_the_valence_band_top_eV": 1.36, "other_spins_edge_above_the_conduction_band_bottom_eV": 0.87, "top_and_bottom_have_opposite_spins": false}, "structure": {"cell": {"a": 7.866, "c": 7.85}, "sites": [["Cs", "3a", 0, 0, 0], ["Cr", "3b", 0, 0, 0.5], ["F", "18h", 0.1063, 0.8937, 0.6296]], "relaxed_in": "r²SCAN+U (U = 1 eV on Cr)", "starting_structure": "a calculated one, made by putting other elements into a structure from the Materials Project or the Crystallography Open Database and relaxing it with the learned potential PET-OMat"}, "ground_state": {"method": "r²SCAN+U", "program": "our DFT code", "energy_above_hull_meV_per_atom": 0, "magnetic_order": "ferromagnetic", "kind_of_order_is_decided_in_this_method": false}, "notes_on_the_results": {"notes": ["The highest energy at which Cs 5p holds most of the states is −4.98 eV, with no empty range between that and the next filled states.", "The remaining notes are on the crystal's structure and ground state.", "The magnetic order is undecided, since the lowest states are too close to rank with confidence.", "The electrons with a U may settle in several states, and this is the lowest that a search found in this cell."]}, "run_times": {"this_property": ["Our DFT code, r²SCAN+U single point with density of states (8 atoms, 6×6×6 k-mesh, 11×11×11 k-mesh for the density of states, spin-polarised): 34 s on 16 vCPUs (Intel Xeon)."]}}